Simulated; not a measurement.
{"formula": "Li2CaMg10", "space_group": "Fmmm", "property": "Bader charges", "method": {"name": "r²SCAN, with Bader's analysis of the density", "program": "our DFT code", "known_error": "In our tests on over 100 crystals, our DFT code's and VASP's mean charges of an element differed by 0.01 e in the median, and by about 0.3 e at most, in perchlorates, where our DFT code's match a calculation with all the electrons."}, "notes": ["A Bader charge is not an oxidation state: in a salt it's usually smaller, and in an alloy it also counts how the atoms share the space.", "Our own script averages the atoms' charges, and gives any maximum of the density on a bond between two like atoms of a non-metal or metalloid to those atoms.", "Electrons between the atoms, as in an electride, count as an atom's unless the density has a maximum there."], "caution": "Some of these results are doubtful; see the notes after them.", "structure": {"cell": {"a": 5.77, "b": 14.436, "c": 14.736}, "sites": [["Li", "8d", 0.25, 0, 0.25], ["Ca", "4a", 0, 0, 0], ["Mg", "8e", 0.25, 0.25, 0], ["Mg", "16m", 0, 0.1056, 0.3892], ["Mg", "16m", 0, 0.175, 0.1778]], "relaxed_in": "r²SCAN", "starting_structure": "a calculated one from the Alexandria database"}, "values": {"mean_charges_e": {"Li": 0.83, "Ca": 1.33, "Mg": null}, "mean_basin_volumes_Å3": {"Li": 4.1, "Ca": 17.9, "Mg": 24.0}, "electrons_outside_the_atoms_per_formula_unit": null}, "ground_state": {"method": "r²SCAN", "program": "our DFT code", "energy_above_hull_meV_per_atom": 27, "magnetic_order": "none"}, "notes_on_the_results": {"notes": ["The density has maxima away from the nuclei, whose 3.98 electrons per formula unit belong to no atom.", "Some are so faint that a small change of the density could remove them. Mg has +0.10 e with them and about −0.30 without, so its charge is not settled.", "The basins leave out 13% of the cell, where the density is under 0.001 electrons per bohr³ or belongs to no atom."]}, "run_times": {"this_property": ["Our DFT code, r²SCAN single point with Bader charges (13 atoms, 320 k-points): 16 s on 16 vCPUs (Intel Xeon)."]}}